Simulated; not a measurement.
{"formula": "LaIr3B2", "space_group": "P6/mmm", "property": "plasma frequency and Fermi velocity", "method": {"name": "r²SCAN", "program": "The DFT code and BoltzTraP2 26.3.1", "known_error": "In our tests on 28 metals, its plasma frequencies missed the measured ones by 13% in the median and were mostly too high, most of all in the magnets Fe and FeSn, at 1.7 and 2.6 times the measured."}, "notes": ["BoltzTraP2 interpolated the bands from 495 irreducible k-points. The sums over the Fermi surface are at 300 K, without spin–orbit coupling. The plasma frequency is Drude's, unscreened. All electrons are taken to have one mean free path λ, which isn't calculated. Correlations that make electrons heavier are left out."], "values": {"plasma_frequency_eV": 3.94, "rms_fermi_velocity_1e5_m_per_s": 5.21, "resistivity_times_mean_free_path_1e-16_ohm_m2": 17.5, "lowest_plasma_frequency_eV": 3.46, "highest_plasma_frequency_eV": 4.75, "resistivity_times_mean_free_path_along_best_axis_1e-16_ohm_m2": 11.6, "resistivity_times_mean_free_path_along_worst_axis_1e-16_ohm_m2": 23.4}, "structure": {"cell": {"a": 5.567, "c": 3.104}, "sites": [["La", "1a", 0, 0, 0], ["Ir", "3g", 0.5, 0, 0.5], ["B", "2c", "1/3", "2/3", 0]], "relaxed_in": "r²SCAN", "starting_structure": "a measured one from the Crystallography Open Database"}, "ground_state": {"method": "r²SCAN", "program": "dft", "energy_above_hull_meV_per_atom": 41, "magnetic_order": "none"}, "notes_on_the_results": {"notes": ["The plasma frequency is 3.46 eV in the ab plane and 4.75 along c, with a root mean square of 3.94.", "The resistivity times λ is 23.4 × 10⁻¹⁶ Ω m² in the ab plane and 11.6 along c, with a harmonic mean of 17.5."]}, "run_times": {"this_property": ["r²SCAN single point with band energies, 4 runs (6 atoms, 637 k-points): from 9 s (bands at 96 k-points) to 17 s (bands at 320 k-points) on 4 vCPUs (AMD EPYC), summing to 53 s.", "r²SCAN single point with band energies (6 atoms, 637 k-points, bands at 495 k-points): 7 s on 16 vCPUs (AMD EPYC).", "BoltzTraP2, band interpolation and Boltzmann transport, 3 runs (6 atoms, 5 bands): from 6 s (96 irreducible k-points) to 7 s (495 irreducible k-points) on 4 vCPUs (AMD EPYC), summing to 19 s.", "Together these used 6.7 vCPU-minutes."]}}